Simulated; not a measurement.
{"formula": "Ti6GaSb2", "space_group": "P-62m", "property": "orbital make-up of the electronic states", "method": {"name": "r²SCAN, with Löwdin's projections of the states", "program": "our DFT code", "known_error": "In our tests on 61 crystals, our DFT code and VASP agreed within 0.05 eV on a centre and 1 point on a share nine times in ten, but another choice of orbitals often changes a share by 10 to 60% of itself, and typically moves a centre by 0.1 eV, or by 0.3 for an early metal's d and 0.7 for a metal's p."}, "notes": ["Our DFT code projects the states on free atoms' orbitals, made orthogonal by Löwdin's method, and our own script averages over energy, so counts and shares are approximate.", "A shell's centre is the mean energy of the middle 80% of its filled states, over all its element's atoms, and its marks are the means around their 10% and 90% points. Its count includes its share of the bonds, so a formally empty shell has one too.", "Energies are from the Fermi level, and states are counted down to −17 eV. A shell may have gaps between its marks, so its centre is a mean and needn't be a level. Weight in a distant band can pull a mark far out, and the centre too.", "Densities of states are of both spins, and are converged to about 5%, except beside narrow peaks and in dips. Those at the Fermi level are averaged over about 0.1 eV, so beside a steep edge they take in its tail.", "The rest of the states lies in shells that aren't named, such as most elements' outer s, or in no orbital, as between the atoms. Most metals' empty p shells aren't projected on, so their neighbours' counts and shares take in part of that weight.", "These states are calculated without spin–orbit coupling, which would split Sb 5p."], "values": {"filled_shells": {"Ti 3d": {"electrons_per_atom": 3.0, "centre_eV": -1.37, "lower_mark_eV": -4.2, "upper_mark_eV": -0.3}, "Ga 4s": {"electrons_per_atom": 1.2, "centre_eV": -6.99, "lower_mark_eV": -7.7, "upper_mark_eV": -4.7}, "Ga 4p": {"electrons_per_atom": 2.8, "centre_eV": -2.32, "lower_mark_eV": -4.4, "upper_mark_eV": -1.2}, "Sb 5s": {"electrons_per_atom": 1.5, "centre_eV": -10.43, "lower_mark_eV": -11.2, "upper_mark_eV": -8.0}, "Sb 5p": {"electrons_per_atom": 3.8, "centre_eV": -3.76, "lower_mark_eV": -5.2, "upper_mark_eV": -2.0}}, "states_at_the_fermi_level_per_eV_per_atom": 0.47, "mean_states_per_eV_per_atom_in_ranges_from_the_fermi_level": {"−1.5 to 0 eV": 0.99, "−0.3 to 0 eV": 0.58, "0 to 0.3 eV": 0.34, "0 to 1.5 eV": 0.92}, "shares_at_the_fermi_level_percent": {"Ti 3d": 90, "Sb 5p": 4, "Ga 4p": 2, "the rest": 4}, "states_at_the_fermi_level_per_eV_per_atom_of_its_element": {"Ti 3d": 0.63, "Ga 4s": 0.007, "Ga 4p": 0.071, "Sb 5s": 0.001, "Sb 5p": 0.09}}, "structure": {"cell": {"a": 7.107, "c": 3.717}, "sites": [["Ti", "3f", 0.3954, 0, 0], ["Ti", "3g", 0.7595, 0, 0.5], ["Ga", "1a", 0, 0, 0], ["Sb", "2d", "1/3", "2/3", 0.5]], "relaxed_in": "r²SCAN", "starting_structure": "a calculated one from the Open Quantum Materials Database"}, "ground_state": {"method": "r²SCAN", "program": "our DFT code", "energy_above_hull_meV_per_atom": 16, "magnetic_order": "none"}, "notes_on_the_results": {"notes": ["Within 1.5 eV of the Fermi level the density of states, per eV and atom and averaged over about 0.1 eV, is highest (2.13) at −0.90 eV. It stays above half of that from −1.13 to −0.48 eV. Within 1.5 eV of the Fermi level it is lowest (0.16) at −1.40 eV."]}, "run_times": {"this_property": ["Our DFT code, r²SCAN single point with density of states (9 atoms, 360 k-points, 2,178-point k-mesh for the density of states): 23 s on 16 vCPUs (AMD EPYC)."]}}